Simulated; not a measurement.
{"formula": "BaSr4O5", "space_group": "C2/m", "property": "vacancy", "of": {"defect": "O vacancy", "site": ["O", "2c", 0, 0, 0.5], "charge": 0}, "method": {"name": "r²SCAN supercell, relaxed in a fixed cell", "program": "dft", "known_error": "In 25 pure metals the vacancy's energy was 0.3 eV from the measured one on average and up to 1.1 eV off, and O's in twelve oxides 0.8 eV and up to 1.9; no alloy or metallic compound was checked, and of magnetic compounds only two oxides, whose O vacancies were 0.3 and 0.9 eV too high."}, "notes": ["It is in a supercell of 80 atoms that repeats every 11.7 Å.", "In the compound the chemical potential of O is at most its element's, and wherever it is lower, the vacancy costs less by as much.", "Only the neutral defect was calculated, though in a crystal with a gap a charged one may cost less.", "An element's sites are numbered in the order in which the structure lists them.", "The remaining notes are on the crystal's structure and ground state.", "The gap in r²SCAN is typically 20 to 30% too narrow, by our tests."], "values": {"formation_energy_with_its_atom_put_in_its_element_eV": 6.78, "the_same_with_no_atom_moved_eV": 6.96, "element_as": "O₂ molecules", "change_of_net_moment_muB": 0.0}, "structure": {"cell": {"a": 12.295, "b": 3.698, "c": 9.095, "beta": 119.55}, "sites": [["Ba", "2a", 0, 0, 0], ["Sr", "4i", 0.1982, 0, 0.7963], ["Sr", "4i", 0.399, 0, 0.5952], ["O", "2c", 0, 0, 0.5], ["O", "4i", 0.2038, 0, 0.309], ["O", "4i", 0.3943, 0, 0.108]], "relaxed_in": "r²SCAN", "starting_structure": "a calculated one from the Alexandria database"}, "ground_state": {"method": "r²SCAN", "program": "dft", "energy_above_hull_meV_per_atom": 17, "magnetic_order": "none"}, "notes_on_the_results": {"notes": ["Of the sites that DFT relaxed, the cheapest is O1.", "Relaxing moves the nearest atoms: 6 Sr by 0.09 Å outwards.", "The crystal's gap in r²SCAN is 3.41 eV, and the vacancy leaves 2.0 electrons in it, about 3.1 eV above the valence band.", "A learned potential (PET-OMat) gave DFT its first guesses, and found no other low minimum by pushing the atoms around this vacancy. Also relaxed: O2, 0.01 eV higher (its largest move is Sr's 0.09 Å and its highest filled level lies about 3.2 eV above the valence band); O3, 0.05 eV higher (its largest move is Sr's 0.09 Å and its highest filled level lies about 3.3 eV above the valence band)."]}, "run_times": {"this_property": ["The learned potential PET-OMat, relaxations of a supercell with a vacancy (79 atoms, 3 defect positions): 45 s on 16 vCPUs (AMD EPYC).", "r²SCAN relaxation in a fixed cell, 4 runs (4 k-points): from 22 s (80 atoms, 4 steps) to 29 s (79 atoms, 6 steps) on 16 vCPUs (AMD EPYC), summing to 1.8 min.", "r²SCAN single point, 12 runs (79 atoms): from 11 s (4 k-points) to 88 s (4 k-points, spin-polarised) on 16 vCPUs, summing to 7.3 min.", "r²SCAN single point, 2 runs (10 atoms): 9 s (32 k-points) and 18 s (96 k-points) on 4 vCPUs (AMD EPYC).", "Together these used 2.7 vCPU-hours.", "Its runs, timed or not, include those on the perfect crystal, but not any shared ones behind its element's energy."]}}